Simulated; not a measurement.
{"formula": "Ba3La2Cr2Ti3O15", "space_group": "Cmmm", "property": "magnetic ordering temperature, exchange couplings and magnons", "method": {"name": "r²SCAN linear response, with a classical Monte Carlo", "program": "The DFT code and UppASD 6.0.2", "known_error": "On insulators it came within a fifth of the measured ordering temperature for 10 of 16 in our first test, but within a quarter for only 3 of 11 in a second, where it gave 0.5 to 5 times the measured one."}, "notes": ["The spins are turned slightly, with all the electrons free to relax, and the energy is mapped on E = −Σ J e·e over pairs of unit vectors, so a positive J favours parallel spins.", "The response is on a k-mesh of 40 points, with 512 empty bands and a smearing of 0.05 eV.", "The response leaves out the U with which the crystal was relaxed.", "The Curie–Weiss temperature is much rougher than an ordering temperature, and can have the wrong sign where couplings compete.", "A coupling's neighbours are the number of such pairs that an atom of its first site has, on average.", "With the same couplings, quantum spins S would have mean-field and Curie–Weiss temperatures (S + 1)/S times as large as these classical ones.", "For Cr, Mn, Fe and Ni, r²SCAN's couplings are about 1.1 to 1.7 times too strong (judging by Alaei et al., arXiv:2504.15764). Classical spins order too low, which partly hides that in the temperature.", "The remaining notes are on the crystal's structure and ground state.", "In our tests on oxides, the gap in r²SCAN with a U missed measured ones by 0.5 eV on average, and was about as often too wide as too narrow.", "r²SCAN+U can choose the wrong magnetic order, or give one to a crystal that really has none."], "caution": "Some of these results are doubtful; see the notes after them.", "values": {"neel_temperature_K": 120, "mean_field_temperature_K": 328, "curie_weiss_temperature_K": -380, "model_keeps_the_order": true, "magnon_bandwidth_meV": 59, "fastest_magnon_speed_km_per_s": 26, "mean_spins_with_what_they_induce_μB": {"Cr": 2.93}, "chief_couplings": [{"pair": "Cr–Cr", "distance_Å": 3.9, "neighbours": 2, "spins": "opposed", "J_meV": -22.5}, {"pair": "Cr–Cr", "distance_Å": 3.95, "neighbours": 2, "spins": "opposed", "J_meV": -23.1}, {"pair": "Cr–Cr", "distance_Å": 5.55, "neighbours": 4, "spins": "parallel", "J_meV": -0.6}, {"pair": "Cr–Cr", "distance_Å": 5.61, "neighbours": 2, "spins": "parallel", "J_meV": -2.4}, {"pair": "Cr–Cr", "distance_Å": 11.19, "neighbours": 1, "spins": "parallel", "J_meV": -0.05}]}, "structure": {"cell": {"a": 5.611, "b": 27.81, "c": 3.951}, "sites": [["Ba", "2a", 0, 0, 0], ["Ba", "4i", 0, 0.3977, 0], ["La", "4i", 0, 0.2029, 0], ["Cr", "4j", 0, 0.2988, 0.5], ["Ti", "2c", 0.5, 0, 0.5], ["Ti", "4j", 0, 0.1025, 0.5], ["O", "2b", 0.5, 0, 0], ["O", "4f", 0.25, 0.25, 0.5], ["O", "4i", 0, 0.1042, 0], ["O", "4i", 0, 0.295, 0], ["O", "8q", 0.2366, 0.1533, 0.5], ["O", "8q", 0.2494, 0.4489, 0.5]], "relaxed_in": "r²SCAN+U (U = 1 eV on Cr and 1.4 eV on Ti)", "starting_structure": "a calculated one from the Materials Project"}, "ground_state": {"method": "r²SCAN+U", "program": "dft", "energy_above_hull_meV_per_atom": 13, "magnetic_order": "antiferromagnetic"}, "notes_on_the_results": {"notes": ["In this calculation it is an insulator.", "All of one atom's couplings add up to: Cr +84.6 meV. In such a sum each counts as positive where it favours this order. The model fades them out between 7 and 14 Å, and each sum is of the faded ones, though the chief couplings are given whole. In the model, parallel spins lie 91 meV per spin above this order, with the structure held.", "This order isn't quite stable in the model, but cooling it in UppASD finds nothing that is lower by a thousandth of its energy.", "In one direction its order has next to no stiffness, since its layers or chains are hardly coupled or since couplings cancel, and a lone layer or chain of such spins never quite orders. So the Monte Carlo's figure is only an estimate: the temperature at which the order spreads across the finite sample that was simulated, or across one of its layers. Whether and where the real crystal orders would depend on its anisotropy and on quantum fluctuations, which are left out.", "The magnons are from linear spin-wave theory without anisotropy. The long waves' speed in the slowest direction couldn't be settled."]}, "run_times": {"this_property": ["r²SCAN single point (50 atoms, 25 k-points, spin-polarised, light settings): 16 s on 16 vCPUs (AMD EPYC).", "r²SCAN single point with exchange couplings (50 atoms, 40 k-points, spin-polarised): 17 min on 16 vCPUs (AMD EPYC).", "UppASD, classical Heisenberg Monte Carlo temperature scan with the model's ground state and spin waves (4 spins and 130 couplings per cell, supercells of some thousands of spins): 29 s on 16 vCPUs (Intel Xeon).", "Together these used 4.7 vCPU-hours."]}}